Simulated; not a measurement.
{"formula": "BaAu5Ga2", "space_group": "Immm", "property": "relaxed structure and formation energy", "method": {"name": "r²SCAN", "program": "dft", "known_error": "On alloys and other crystals with few anions or none in our tests, it missed measured formation enthalpies by 0.05 eV per atom and volumes by 1.5% on average. Its competing phases and elements may have used any of our builds. Put on one zero, their energies agreed within 0.13 meV per atom in nine of ten, but about one magnetic run in fifty ended in another state."}, "notes": ["A learned potential took the relaxation's first steps, and DFT finished it. No distortion of lower symmetry was looked for, except any that an order of spins or orbitals brings, so the crystal may be unstable against one.", "The values with spin–orbit coupling rest on a further run, with no atom moved. All the others leave it out.", "The hull is built from a list of measured and predicted phases of these elements, in the same method. Most of those were relaxed by a learned potential and then loosely by DFT, which in a few left the potential's cell as it was.", "In our tests the cohesive energies of 22 transition metals missed by 0.4 eV per atom on average, and a compound carries its elements' errors in proportion.", "The states at the Fermi level are averaged over about 0.1 eV.", "A label such as Au1 counts that element's sites, in the structure's order.", "The formation energy is relative to bcc Ba, fcc Au and α-Ga."], "values": {"formation_energy_eV_per_atom": -0.43, "energy_above_hull_meV_per_atom": 81, "cohesive_energy_eV_per_atom": 3.53, "band_gap_eV": 0.0, "states_at_fermi_level_per_eV_per_atom": 0.36, "unenhanced_sommerfeld_coefficient_mJ_per_K2_per_mol_of_atoms": 0.84, "density_g_per_cm3": 12.3, "volume_Å3_per_atom": 21.29, "magnetic_order": "none", "formation_energy_with_spin_orbit_eV_per_atom": -0.429, "band_gap_with_spin_orbit_eV": 0.0, "states_at_fermi_level_with_spin_orbit_per_eV_per_atom": 0.37, "dimensions_of_bonding": 3, "is_polar": false, "nearest_neighbours_Å": {"Au–Ga": 2.52, "Ba–Au": 3.47}, "neighbours": {"Ba": "10 Au (8 at 3.47 and 2 at 3.58 Å) and 4 Ga at 3.56 Å", "Au1": "2 Ga at 2.57 Å (180° apart), 8 Au at 3.03 Å and 2 Ba at 3.58 Å [cuboctahedron]", "Au2": "3 Ga (1 at 2.52 and 2 at 2.83 Å), 6 Au (1 at 2.80, 3 at 3.03 and 2 at 3.31 Å) and 2 Ba at 3.47 Å", "Ga": "7 Au (2 at 2.52, 1 at 2.57 and 4 at 2.83 Å) and 2 Ba at 3.56 Å"}, "lowest_mixture_of_other_formulas": [{"formula": "BaAu5Ga3", "space_group": "Cmcm", "share_of_atoms": 0.75, "formation_energy_eV_per_atom": -0.451, "structure_is_from": "Alexandria"}, {"formula": "BaAu5", "space_group": "P6/mmm", "share_of_atoms": 0.25, "formation_energy_eV_per_atom": -0.486, "structure_is_from": "the Materials Project"}], "energy_above_that_mixture_meV_per_atom": 30}, "structure": {"cell": {"a": 4.45, "b": 7.16, "c": 10.689}, "sites": [["Ba", "2a", 0, 0, 0], ["Au", "2d", 0.5, 0, 0.5], ["Au", "8l", 0, 0.1952, 0.3583], ["Ga", "4j", 0.5, 0, 0.2597]], "relaxed_in": "r²SCAN", "before_relaxation": {"source": "a calculated one from the Alexandria database", "space_group": "Immm", "cell": {"a": 4.473, "b": 7.246, "c": 10.852}, "sites": [["Ba", "2a", 0, 0, 0], ["Au", "2d", 0.5, 0, 0.5], ["Au", "8l", 0, 0.1956, 0.359], ["Ga", "4j", 0.5, 0, 0.2597]]}}, "notes_on_the_results": {"notes": ["The crystal lies 81 meV per atom above another structure of this formula, one built by analogy with a form of BaAu₅Ge₂, in space group Pnma. That structure has a formation energy of −0.511 eV per atom and 20.7 Å³ per atom, and is listed with 32 atoms in its primitive cell. On its own mesh of k-points, that structure's gap is zero in r²SCAN.", "The relaxed crystal is itself among the listed phases, one from Alexandria.", "No lower state came from starting with parallel spins."]}, "run_times": {"relaxation_and_ground_state": ["The learned potential PET-MAD, first guess at the structure, which DFT may not use (8 atoms): 17 s on 4 vCPUs (AMD EPYC).", "r²SCAN single point, 5 runs (8 atoms): from 11 s (72 k-points, spin-polarised) to 27 s (540 k-points) on 4 vCPUs (AMD EPYC), summing to 85 s.", "r²SCAN relaxation (8 atoms, 288 k-points, 6 steps): 13 s on 16 vCPUs (AMD EPYC).", "r²SCAN single point with band energies (8 atoms, 288 k-points, bands at 228 k-points): 12 s on 16 vCPUs (AMD EPYC).", "r²SCAN single point with density of states (8 atoms, 135 k-points, 1,080-point k-mesh for the density of states): 13 s on 16 vCPUs (AMD EPYC).", "r²SCAN+SOC single point with density of states (8 atoms, 135 k-points, 1,080-point k-mesh for the density of states): 33 s on 16 vCPUs (AMD EPYC).", "Together these used 26 vCPU-minutes."]}}